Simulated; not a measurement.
{"formula": "Sr3CaBr8", "space_group": "R-3m", "property": "relaxed structure and formation energy", "method": {"name": "r²SCAN+rVV10", "program": "dft", "known_error": "On layered crystals in our tests, it missed measured formation enthalpies by 0.08 eV per atom and volumes by 1.9% on average. Its competing phases and elements may have used any of our builds. Put on one zero, their energies agreed within 0.13 meV per atom in nine of ten, but about one magnetic run in fifty ended in another state."}, "notes": ["A learned potential took the relaxation's first steps, and DFT finished it. No distortion of lower symmetry was looked for, except any that an order of spins or orbitals brings, so the crystal may be unstable against one.", "The hull is built from a list of measured and predicted phases of these elements, in the same method. Most of those were relaxed by a learned potential and then loosely by DFT, which in a few left the potential's cell as it was.", "A label such as Br1 counts that element's sites, in the structure's order.", "The formation energy is relative to fcc Sr (ferromagnetic in r²SCAN+rVV10, unlike the real metal; the moments lower that metal by about 8 meV per Sr atom), fcc Ca and solid Br₂.", "Our list of phases has no other structure of this formula, so none was compared.", "The gap of a halide in r²SCAN+rVV10 is typically 25 to 35% too narrow, by our tests."], "structure": {"cell": {"a": 9.032, "c": 17.873}, "sites": [["Sr", "9d", 0.5, 0, 0.5], ["Ca", "3b", 0, 0, 0.5], ["Br", "6c", 0, 0, 0.2519], ["Br", "18h", 0.16, 0.84, 0.585]], "relaxed_in": "r²SCAN+rVV10", "before_relaxation": {"source": "a calculated one from the Alexandria database", "space_group": "R-3m", "cell": {"a": 9.088, "c": 20.134}, "sites": [["Sr", "9d", 0.5, 0, 0.5], ["Ca", "3b", 0, 0, 0.5], ["Br", "6c", 0, 0, 0.245], ["Br", "18h", 0.1602, 0.8398, 0.5768]]}}, "values": {"formation_energy_eV_per_atom": -2.346, "energy_above_hull_meV_per_atom": 47, "cohesive_energy_eV_per_atom": 4.0, "band_gap_eV": 4.84, "gap_is_direct": true, "least_direct_gap_eV": 4.84, "density_g_per_cm3": 3.72, "volume_Å3_per_atom": 35.08, "magnetic_order": "none", "dimensions_of_bonding": 2, "is_polar": false, "nearest_neighbours_Å": {"Ca–Br": 2.93, "Sr–Br": 3.02}, "neighbours": {"Sr": "6 Br (2 at 3.02 and 4 at 3.06 Å) [SrBr₆ octahedron, angles 80 to 100°]", "Ca": "6 Br at 2.93 Å [CaBr₆ octahedron, angles 84 to 96°]", "Br1": "3 Sr at 3.02 Å", "Br2": "1 Ca at 2.93 Å and 2 Sr at 3.06 Å"}, "lowest_mixture_of_other_formulas": [{"formula": "SrBr2", "space_group": "P4/n", "share_of_atoms": 0.75, "formation_energy_eV_per_atom": -2.424, "structure_is_from": "the Materials Project"}, {"formula": "CaBr2", "space_group": "R-3m", "share_of_atoms": 0.25, "formation_energy_eV_per_atom": -2.298, "structure_is_from": "Alexandria"}], "energy_above_that_mixture_meV_per_atom": 47}, "notes_on_the_results": {"notes": ["Through its 6 Br, Sr shares edges with 4 Sr and 2 Ca. Through its 6 Br, Ca shares edges with 6 Sr.", "The strongest bonds, judged by their lengths, form layers, and the shortest contact between those is Br–Br at 3.84 Å.", "The CaBr₂ in the mixture lies 7 meV per atom below a measured form, which is in space group Pnnm (COD 4031227).", "No moments survive from a start with parallel spins.", "The band gap is direct, at Γ."]}, "run_times": {"relaxation_and_ground_state": ["The learned potential PET-MAD, first guess at the structure, which DFT may not use (12 atoms): 13 s on 4 vCPUs (AMD EPYC).", "r²SCAN+rVV10 single point (12 atoms, 3×3×3 k-mesh, spin-polarised): 12 s on 4 vCPUs (AMD EPYC).", "r²SCAN+rVV10 relaxation (12 atoms, 3×3×3 k-mesh, 6 steps): 13 s on 4 vCPUs (AMD EPYC).", "r²SCAN+rVV10 relaxation (12 atoms, 80 k-points, 2 steps): 6 s on 16 vCPUs (AMD EPYC).", "r²SCAN+rVV10 single point with band energies (12 atoms, 3×3×3 k-mesh, bands at 42 k-points): 6 s on 16 vCPUs (AMD EPYC).", "r²SCAN+rVV10 single point with band energies (12 atoms, 3×3×3 k-mesh, bands at 3 k-points): 7 s on 4 vCPUs (AMD EPYC).", "Together these used 6.2 vCPU-minutes."]}}